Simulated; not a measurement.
{"formula": "Y4CSeS2", "space_group": "P2/m", "property": "electric field gradients and quadrupole couplings", "method": {"name": "r²SCAN", "program": "dft", "known_error": "In our tests on 74 crystals, 83 quadrupole couplings of various elements lay typically 10% from the measured ones, and within 25% four times in five, though small ones can be far off."}, "notes": ["The gradients are for atoms at rest. Vzz is the tensor's principal value of largest size. A coupling is the size of eQVzz/h, for the isotope's tabulated quadrupole moment Q (Stone, IAEA, INDC(NDS)-0833, 2021). A site's number counts its element's sites in the structure's order."], "caution": "Some of these results are doubtful; see the notes after them.", "values": {"sites": {"Y1": {"Vzz_1e21_V_per_m2": -2.89, "asymmetry": 0.3}, "Y2": {"Vzz_1e21_V_per_m2": 2.98, "asymmetry": 0.31}, "C": {"Vzz_1e21_V_per_m2": 0.17, "asymmetry": 0.45}, "Se": {"Vzz_1e21_V_per_m2": 2.23, "asymmetry": 0.87}, "S1": {"Vzz_1e21_V_per_m2": -0.4, "asymmetry": 0.45, "Vzz_axis": "at 73° to its shortest bond (to Y)", "isotope": "33S", "quadrupole_coupling_size_MHz": 0.675, "highest_NQR_line_MHz": 0.349}, "S2": {"Vzz_1e21_V_per_m2": -1.31, "asymmetry": 0.99, "isotope": "33S", "quadrupole_coupling_size_MHz": 2.19, "highest_NQR_line_MHz": 1.26}}}, "structure": {"cell": {"a": 6.713, "b": 3.838, "c": 6.851, "beta": 108.92}, "sites": [["Y", "2m", 0.2381, 0, 0.7806], ["Y", "2n", 0.2215, 0.5, 0.2152], ["C", "1a", 0, 0, 0], ["Se", "1f", 0, 0.5, 0.5], ["S", "1e", 0.5, 0.5, 0], ["S", "1g", 0.5, 0, 0.5]], "relaxed_in": "r²SCAN", "starting_structure": "a calculated one from the Alexandria database"}, "ground_state": {"method": "r²SCAN", "program": "dft", "energy_above_hull_meV_per_atom": 40, "magnetic_order": "none"}, "notes_on_the_results": {"notes": ["By Löwdin's projections, S1's p orbital along the axis of Vzz holds 1.59 electrons, and the two across it 1.56 each on average; S2's p orbital along the axis of Vzz holds 1.64 electrons, and the two across it 1.62 each on average. These counts move charge from anions to cations, so they compare only between sites with like neighbours, and to about 0.03 electron. In our tests an imbalance of under 0.2 electron followed the gradient poorly.", "At Y1, Y2, C and Se, a coarser mesh of k-points may change the gradient by up to a quarter, or by 0.04 × 10²¹ V/m² where it is small.", "Where the asymmetry is near 1, Vzz's sign and axis say little."]}, "run_times": {"this_property": ["r²SCAN single point with electric field gradients, 2 runs (8 atoms): 16 s (1,152 k-points) and 24 s (2,420 k-points) on 16 vCPUs (AMD EPYC).", "r²SCAN single point (8 atoms, 560 k-points): 12 s on 16 vCPUs (AMD EPYC).", "Together these used 14 vCPU-minutes."]}}